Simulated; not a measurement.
{"step": "Si–H + H′₂ → Si–H′ + HH′", "site": "a dangling bond on Si, backed by three Si (a centre of the Pb family)", "place": "0.9 Å into the Si from interface 1, Si(001) under SiO₂", "stack": "SiO₂ on Si(001) (model 3)", "series": ["a molecule that takes the H off one passivated site (at H106, a dangling bond on Si, backed by three Si (a centre of the Pb family)) in a stack of SiO₂ on Si(001) (model 3), by the molecule", "the step X–H + H′₂ → X–H′ + HH′ (X is the site's own atom), at the dangling bonds in a stack of SiO₂ on Si(001) (model 3)", "X–H + H′₂ → X–H′ + HH′ (X is the site's own atom), at the dangling bond that H106 leaves in a stack of SiO₂ on Si(001) (model 3), and in stacks of the same bonding, by the channel's share of Ge"], "model": "The clean cell has 208 atoms and is 10.9 × 10.9 Å in the plane. It repeats 18 Å of Si and 12 Å of amorphous SiO₂, with no vacuum. In the plane the Si has r²SCAN's lattice constant (a = 5.444 Å). The film is one small, fully bonded network of about 2.2 g/cm³, which stands in for the glass. The channel's atoms with one, two and three bonds to O number 2, 5 and 2 at interface 1, and 2, 5 and 0 at interface 2. The cell is one of 48 networks that were annealed by switching bonds under a model of springs, with six H atoms on chosen sorts of site. The learned potential PET-MAD relaxed the lowest, and r²SCAN chose among eight for a low energy, a clean gap, a small field in the channel and a usual density. The cell was aged until 47 anneals and pushes with PET-MAD proposed nothing that r²SCAN put 0.01 eV lower. r²SCAN then relaxed its atoms and its period. A real interface has many local structures, and this is only one. The disorder of so small a cell leaves a built-in field of about 0.5 V/nm in the film, in HSE06, which shifts its levels with depth.", "method": "Plane-wave PAW DFT in our DFT code, with waves that fade out about a cutoff of 510 eV and end at 561, the one k-point (¼, ¼, ¼) and 0.01 eV of Gaussian smearing. A model of springs sketched routes for this step, with its possible partners and the sides from which they meet. A learned potential followed those, and proposed 2 routes. The meta-GGA r²SCAN took a single point at each one's top, and relaxed the ends of each, with all atoms free in a fixed lattice. It ran a climbing-image nudged elastic band of five inner images on 1 of them. The screened hybrid HSE06 then relaxed that route's ends and band again. The values in the double range-separated hybrid HISS are single points on HSE06's structures. The values in r²SCAN+rVV10 and the GGA RPBE are single points on r²SCAN's structures. The periodic images of each stage's fitted dipole are removed by this study's own model of layered dielectrics. Every functional's start, top and end were solved with a search for lower electronic states. This is one step at one site of one model, and another mechanism can be lower. The energies have no vibrations, tunnelling or temperature.", "known_errors": "Against 10 measured activation energies of H₂'s reaction with dangling bonds and of the H's loss, with zero-point terms, HSE06 was 0.35 eV off on average (16% of their size). That missed our marks, but beat predicting no change between like cases. The others' mean misses were: HISS 0.36 eV (17%), r²SCAN 0.39 eV (18%). At the Si and Ge of a channel, its barriers counted from H₂ in the gas were on average 0.33 eV too low (21%), and its energies to free an H atom 0.48 eV too high (18%). Some of the measured barriers count from H₂ dissolved in the oxide, which could move that first error by 0.1 eV (6%) either way. Those are all in Si, SiGe, SiC or SiO₂, and no other material's, passivant's or step's energy was checked. In 162 cases drawn at random, a wider search from another seed found a top over 0.1 eV lower in r²SCAN for 11, by up to 1.05 eV (65% of its barrier). In 124 cases, VASP's r²SCAN barrier on the same structures differed by 0.01 eV on average (0.9%).", "conventions": "The reaction energy is the end's less the start's. Each is this route's own local minimum, with the reactants or the products side by side, and their lowest form can lie well under it. Atoms keep their numbers in the clean stack, but for added ones and the site's own H, which follow those, and z runs across the layers. Each near atom is given in one periodic image, so a bond may cross the cell's edge. An IAO charge is an atom's charge in our DFT code's intrinsic atomic orbitals.", "bonds_in_HSE06": {"broken": ["Si100–H209", "H210–H211"], "formed": ["Si100–H210", "H209–H211"]}, "barrier_eV": {"HSE06": 2.59, "HISS": 2.79, "r²SCAN": 2.57, "r²SCAN+rVV10": 2.56, "RPBE": 2.48}, "reverse_barrier_eV": {"HSE06": 2.46, "HISS": 2.66, "r²SCAN": 2.44, "r²SCAN+rVV10": 2.44, "RPBE": 2.3}, "reaction_energy_eV": {"HSE06": 0.14, "HISS": 0.12, "r²SCAN": 0.13, "r²SCAN+rVV10": 0.12, "RPBE": 0.18}, "eV over the neutral passivated site alone and H₂ in the gas": {"start": {"HSE06": 0.14, "HISS": 0.11, "r²SCAN": 0.08, "r²SCAN+rVV10": -0.02, "RPBE": 0.35}, "top": {"HSE06": 2.74, "HISS": 2.89, "r²SCAN": 2.64, "r²SCAN+rVV10": 2.54, "RPBE": 2.83}, "end": {"HSE06": 0.28, "HISS": 0.23, "r²SCAN": 0.2, "r²SCAN+rVV10": 0.1, "RPBE": 0.54}}, "agreement_of_the_functionals": {"spread_of_the_barrier": "0.31 eV, or 12% of HSE06's barrier", "all_give_the_reaction_energy_one_sign": true}, "paths": {"HSE06": {"distance_along_it_angstrom": [0.0, 1.26, 2.37, 3.65, 5.24, 6.81, 7.88], "uncorrected_energy_eV": [0.0, 0.1, 0.37, 2.59, 0.51, 0.14, 0.14], "lengths_angstrom": {"Si100–H209": [1.48, 1.48, 1.49, 1.71, 2.83, 3.43, 3.01], "Si100–H210": [3.12, 2.96, 2.68, 1.7, 1.49, 1.48, 1.48], "H209–H211": [2.46, 2.16, 1.87, 1.01, 0.74, 0.74, 0.74], "H210–H211": [0.74, 0.74, 0.74, 1.12, 1.84, 2.27, 2.4]}}, "r²SCAN": {"distance_along_it_angstrom": [0.0, 0.32, 2.56, 3.8, 5.41, 6.81, 7.26], "uncorrected_energy_eV": [0.0, 0.01, 0.43, 2.57, 0.5, 0.17, 0.13], "lengths_angstrom": {"Si100–H209": [1.49, 1.49, 1.49, 1.71, 2.89, 3.22, 3.02], "Si100–H210": [3.13, 3.23, 2.67, 1.71, 1.49, 1.48, 1.49], "H209–H211": [2.48, 2.32, 1.86, 1.02, 0.74, 0.74, 0.74], "H210–H211": [0.74, 0.74, 0.74, 1.11, 1.87, 2.08, 2.42]}}}, "hydrogen's_vibrations_in_r²SCAN": {"moving_atoms_with_all_others_held": ["H209", "H210", "H211"], "harmonic_modes_per_cm": {"start": [197, 318, 338, 413, 453, 603, 649, 2169, 4412], "top": ["1667i", 290, 428, 538, 1131, 1154, 1495, 1893, 1965], "end": [251, 341, 380, 433, 482, 578, 675, 2171, 4427]}, "zero_point_energy_to_add_eV": {"barrier": {"H": -0.041, "D": -0.029}, "reverse_barrier": {"H": -0.052, "D": -0.037}, "reaction_energy": {"H": 0.012, "D": 0.008}}}, "rates": {"about": "Estimates as (kT/h) exp(−barrier/kT), with any zero-point term above, and with no entropy or tunnelling. They are for atoms that already lie as at that end, so the supply of a reactant isn't in them. A barrier under 0.15 eV has none, nor has a path with no top between its ends, or an end that is held or that lies over a dip. The isotope ratio is from the harmonic partition functions of the modes above. An error of 0.1 eV is a factor of 18 at 125 °C, and of 6 at 400 °C.", "forward at 125 °C": {"log10_per_second": {"HSE06": -19.3, "HISS": -21.9, "r²SCAN": -19.1, "r²SCAN+rVV10": -19.0, "RPBE": -18.0}, "spread_in_decades": 3.9, "rate_over_that_with_D_for_every_moving_H": 2.6}, "forward at 400 °C": {"log10_per_second": {"HSE06": -5.9, "HISS": -7.4, "r²SCAN": -5.8, "r²SCAN+rVV10": -5.7, "RPBE": -5.1}, "spread_in_decades": 2.3, "rate_over_that_with_D_for_every_moving_H": 2.2}, "reverse at 125 °C": {"log10_per_second": {"HSE06": -17.6, "HISS": -20.1, "r²SCAN": -17.3, "r²SCAN+rVV10": -17.3, "RPBE": -15.5}, "spread_in_decades": 4.6, "rate_over_that_with_D_for_every_moving_H": 2.7}, "reverse at 400 °C": {"log10_per_second": {"HSE06": -4.9, "HISS": -6.4, "r²SCAN": -4.7, "r²SCAN+rVV10": -4.7, "RPBE": -3.7}, "spread_in_decades": 2.7, "rate_over_that_with_D_for_every_moving_H": 2.3}}, "electrons_in_HSE06": {"gap of Si, eV": 1.13, "start": {"iao_charges": {"H209": -0.06, "H210": -0.01, "H211": 0.02, "Si100": 0.04}}, "top": {"iao_charges": {"H209": -0.11, "H210": -0.18, "H211": 0.17, "Si100": 0.26}}, "end": {"iao_charges": {"H209": -0.03, "H210": -0.06, "H211": 0.02, "Si100": 0.04}}}, "ends_in_HSE06": {"start": [{"atom": "H209", "bonds_angstrom": {"Si100": 1.484}}, {"atom": "H210", "bonds_angstrom": {"H211": 0.744}}, {"atom": "H211", "bonds_angstrom": {"H210": 0.744}}, {"atom": "Si100", "bonds_angstrom": {"H209": 1.484, "Si105": 2.314, "Si92": 2.325, "Si93": 2.354}, "bond_angles_degrees": [101.9, 106.1, 110.8, 112.0, 112.6, 113.0]}], "end": [{"atom": "H209", "bonds_angstrom": {"H211": 0.742}}, {"atom": "H210", "bonds_angstrom": {"Si100": 1.483}}, {"atom": "H211", "bonds_angstrom": {"H209": 0.742}}, {"atom": "Si100", "bonds_angstrom": {"H210": 1.483, "Si105": 2.309, "Si92": 2.314, "Si93": 2.369}, "bond_angles_degrees": [100.8, 107.7, 110.2, 111.0, 112.6, 114.4]}]}, "near_atoms_in_HSE06_angstrom": {"start": {"H211": [-0.25, -0.77, 1.85], "H209": [0.2, 0.08, -0.42], "H210": [-0.32, -1.48, 1.65], "Si100": [1.1, -0.91, -1.07], "O107": [-1.89, 1.21, -1.8], "O108": [-0.61, 2.95, -0.69], "O197": [-2.65, 1.61, 0.64], "Si105": [2.45, -2.0, 0.46], "Si97": [-2.12, 2.36, -0.69], "Si92": [-0.11, -2.37, -2.42], "O174": [3.04, -0.71, 1.32], "Si93": [2.67, 0.35, -2.29], "O172": [1.7, 1.12, 2.84], "O192": [-2.28, 0.26, 2.83], "O190": [-1.87, -3.34, 0.26], "O200": [1.87, -3.03, 1.61], "Si135": [2.71, -0.14, 2.8], "Si90": [0.11, 3.32, -2.18], "O206": [2.02, -1.35, 3.63], "Si131": [-3.22, -2.87, 1.0], "O204": [-2.8, -2.4, 2.49], "O171": [3.81, 2.35, 0.26], "O157": [0.31, 3.29, 3.1], "Si127": [1.77, 2.67, 3.3], "Si134": [-2.92, -1.1, 3.45], "Si117": [1.66, -2.88, 3.22], "Si101": [4.34, 1.5, -1.03], "O203": [2.08, 4.36, 0.2], "O183": [0.14, -3.3, 3.56], "Si123": [3.36, 3.74, 0.94], "O188": [2.89, 3.44, 2.44], "Si98": [1.28, 4.97, -1.07]}, "top, those over 0.1 Å from the start": {"H211": [0.0, 0.0, 0.0], "H209": [0.74, 0.64, -0.27], "H210": [-0.44, -1.02, 0.01], "Si100": [0.97, -0.92, -0.93]}, "end, those over 0.1 Å from the start": {"H211": [0.92, 2.0, 0.41], "H209": [1.49, 1.54, 0.54], "H210": [0.06, -0.09, -0.39], "O172": [1.74, 1.09, 2.97]}}, "run_times": ["r²SCAN relaxation in our DFT code (208 atoms): 37 s on 16 vCPUs (AMD EPYC).", "r²SCAN single point with a search for lower states in our DFT code, 4 runs (208 to 210 atoms): 67 to 255 s each on 16 vCPUs (AMD EPYC, Intel Xeon).", "sketches of the reaction's routes from a model of springs: 4 s on 2 vCPUs (AMD EPYC).", "searches for saddles and their ends with a learned potential, and not DFT (210 atoms): 35 s on one shared H100.", "r²SCAN single point in our DFT code, 2 runs (210 atoms): 35 to 36 s each on 16 vCPUs (AMD EPYC, AMD EPYC 9755).", "r²SCAN relaxation of a reaction's end in our DFT code, 4 runs (210 atoms): 69 to 284 s each on 16 vCPUs (AMD EPYC, Intel Xeon).", "r²SCAN elastic band in our DFT code (210 atoms): 1,692 s on 16 vCPUs (Intel Xeon).", "HSE06 relaxation in our DFT code (208 atoms): 17 s on one H200.", "HSE06 single point with a search for lower states in our DFT code (208 atoms): 27 s on one H200.", "HSE06 relaxation of a reaction's end in our DFT code, 2 runs (210 atoms): 251 to 665 s each on 16 vCPUs (Intel Xeon, Intel Xeon 6975P-C).", "HSE06 elastic band in our DFT code (210 atoms): 2,500 s on 16 vCPUs (AMD EPYC).", "HSE06 single point with a search for lower states in our DFT code, 3 runs (210 atoms): 834 to 1,850 s each on 16 vCPUs (AMD EPYC, Intel Xeon, Intel Xeon Platinum 8259CL).", "HISS single point with a search for lower states in our DFT code, 3 runs (210 atoms): 1,101 to 1,534 s each on 16 vCPUs (Intel Xeon, Intel Xeon 6975P-C).", "HISS single point with a search for lower states in our DFT code (208 atoms): 50 s on one H200.", "RPBE single point with a search for lower states in our DFT code, 4 runs (208 to 210 atoms): 53 to 83 s each on 16 vCPUs (AMD EPYC, Intel Xeon).", "r²SCAN+rVV10 single point with a search for lower states in our DFT code, 4 runs (208 to 210 atoms): 74 to 121 s each on 16 vCPUs (AMD EPYC, Intel Xeon).", "r²SCAN displacements of hydrogen in our DFT code, 3 runs (210 atoms): 248 to 579 s each on 16 vCPUs (AMD EPYC, Intel Xeon)."]}